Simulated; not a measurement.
{"series": "dissociative adsorption, as the crystal changes (reaction: PH₃(g) → PH₂* + H*; face: (111); cover of the other sites: H; site: two neighbouring top atoms)", "what_changes": "the crystal", "about": "These values are gathered from the members' own records, and the series may have further members that aren't given here. A pair of members is compared in the methods that have both. The methods disagree on it if two put it in opposite orders, each by more than any stated margin, and it's otherwise too close to tell if one is within that margin. Signs are counted likewise. A percentage is null where the mean size is within the margin. Agreement between methods doesn't show that they're right.", "quantities": [{"quantity": "the barrier from the lowest earlier minimum on the surface to the saddle, in eV", "methods_and_checks": ["Plane-wave PAW DFT on slabs in the DFT code, with no zero-point terms. A learned potential proposed the structures, r²SCAN+rVV10 converged them, and any other method is a single point on those. This sort of step missed our check against measurements. Against 3 measured activation energies of hydrides' and HCl's sticking on Si(001) and Ge(001), with zero-point terms added and the lowest of our mechanisms for each, r²SCAN+rVV10 was off by 0.33 eV on average (98% of their mean size), and too low in each. On the same structures the error was 0.26 eV (77%) in HSE06-D3(BJ), 0.21 eV (62%) in rev-vdW-DF2, 0.19 eV (57%) in RPBE. An apparent activation energy of sticking is only a rough measure of the saddle's energy from the gas. RPBE has no dispersion term, so can put a state that dispersion binds, as it does a large adsorbed molecule, far too high. The methods' agreement is therefore also counted without it."], "members": [{"member": "Si, at two neighbouring top atoms (bare Si and bare Si)", "r²SCAN+rVV10": 0.09, "HSE06-D3(BJ)": 0.12, "rev-vdW-DF2": 0.1, "RPBE": 0.11}, {"member": "diamond, at two neighbouring top atoms (bare C and bare C)", "note": "Its own record lists a doubt. The program warned of one of its states in rev-vdW-DF2 and RPBE.", "r²SCAN+rVV10": 0.03, "HSE06-D3(BJ)": 0.05, "rev-vdW-DF2": -0.02, "RPBE": 0.06, "ωB97M-V": 0.14}], "agreement": {"margin": 0.03, "all methods but RPBE": {"on_each_member's_sign": {"agree": 1, "disagree": 0, "too_close_to_tell": 1}, "on_each_pair's_order": {"agree": 1, "disagree": 0}}, "all methods": {"on_each_member's_sign": {"agree": 1, "disagree": 0, "too_close_to_tell": 1}, "on_each_pair's_order": {"agree": 1, "disagree": 0}}, "HSE06-D3(BJ) against r²SCAN+rVV10": {"on_each_member's_sign": {"agree": 1, "disagree": 0, "too_close_to_tell": 1}, "on_each_pair's_order": {"agree": 1, "disagree": 0}, "mean_difference": 0.025, "mean_absolute_difference_as_percent_of_the_mean_size": 41.7, "mean_absolute_difference_in_changes_between_members_as_percent_of_their_mean_size": 16.7}, "rev-vdW-DF2 against r²SCAN+rVV10": {"on_each_member's_sign": {"agree": 1, "disagree": 0, "too_close_to_tell": 1}, "on_each_pair's_order": {"agree": 1, "disagree": 0}, "mean_difference": -0.02, "mean_absolute_difference_as_percent_of_the_mean_size": 50.0, "mean_absolute_difference_in_changes_between_members_as_percent_of_their_mean_size": 100.0}, "RPBE against r²SCAN+rVV10": {"on_each_member's_sign": {"agree": 1, "disagree": 0, "too_close_to_tell": 1}, "on_each_pair's_order": {"agree": 1, "disagree": 0}, "mean_difference": 0.025, "mean_absolute_difference_as_percent_of_the_mean_size": 41.7, "mean_absolute_difference_in_changes_between_members_as_percent_of_their_mean_size": 16.7}}}, {"quantity": "the largest rise on the whole way from the reactants to the products, any desorption included, in eV", "methods_and_checks": ["Plane-wave PAW DFT on slabs in the DFT code, with no zero-point terms. A learned potential proposed the structures, r²SCAN+rVV10 converged them, and any other method is a single point on those. This sort of step missed our check against measurements. Against 3 measured activation energies of hydrides' and HCl's sticking on Si(001) and Ge(001), with zero-point terms added and the lowest of our mechanisms for each, r²SCAN+rVV10 was off by 0.33 eV on average (98% of their mean size), and too low in each. On the same structures the error was 0.26 eV (77%) in HSE06-D3(BJ), 0.21 eV (62%) in rev-vdW-DF2, 0.19 eV (57%) in RPBE. An apparent activation energy of sticking is only a rough measure of the saddle's energy from the gas. RPBE has no dispersion term, so can put a state that dispersion binds, as it does a large adsorbed molecule, far too high. The methods' agreement is therefore also counted without it."], "members": [{"member": "Si, at two neighbouring top atoms (bare Si and bare Si)", "r²SCAN+rVV10": 0.09, "HSE06-D3(BJ)": 0.12, "rev-vdW-DF2": 0.1, "RPBE": 0.11}, {"member": "diamond, at two neighbouring top atoms (bare C and bare C)", "note": "Its own record lists a doubt. The program warned of one of its states in rev-vdW-DF2 and RPBE.", "r²SCAN+rVV10": 0.03, "HSE06-D3(BJ)": 0.05, "rev-vdW-DF2": 0.0, "RPBE": 0.17, "ωB97M-V": 0.14}], "agreement": {"margin": 0.03, "all methods but RPBE": {"on_each_member's_sign": {"agree": 1, "disagree": 0, "too_close_to_tell": 1}, "on_each_pair's_order": {"agree": 1, "disagree": 0}}, "all methods": {"on_each_member's_sign": {"agree": 1, "disagree": 0, "too_close_to_tell": 1}, "on_each_pair's_order": {"agree": 0, "disagree": 1}}, "HSE06-D3(BJ) against r²SCAN+rVV10": {"on_each_member's_sign": {"agree": 1, "disagree": 0, "too_close_to_tell": 1}, "on_each_pair's_order": {"agree": 1, "disagree": 0}, "mean_difference": 0.025, "mean_absolute_difference_as_percent_of_the_mean_size": 41.7, "mean_absolute_difference_in_changes_between_members_as_percent_of_their_mean_size": 16.7}, "rev-vdW-DF2 against r²SCAN+rVV10": {"on_each_member's_sign": {"agree": 1, "disagree": 0, "too_close_to_tell": 1}, "on_each_pair's_order": {"agree": 1, "disagree": 0}, "mean_difference": -0.01, "mean_absolute_difference_as_percent_of_the_mean_size": 33.3, "mean_absolute_difference_in_changes_between_members_as_percent_of_their_mean_size": 66.7}, "RPBE against r²SCAN+rVV10": {"on_each_member's_sign": {"agree": 1, "disagree": 0, "too_close_to_tell": 1}, "on_each_pair's_order": {"agree": 0, "disagree": 1}, "mean_difference": 0.08, "mean_absolute_difference_as_percent_of_the_mean_size": 133.3, "mean_absolute_difference_in_changes_between_members_as_percent_of_their_mean_size": 200.0}}}, {"quantity": "the saddle's energy from the gas, in eV", "methods_and_checks": ["Plane-wave PAW DFT on slabs in the DFT code, with no zero-point terms. A learned potential proposed the structures, r²SCAN+rVV10 converged them, and any other method is a single point on those. This sort of step missed our check against measurements. Against 3 measured activation energies of hydrides' and HCl's sticking on Si(001) and Ge(001), with zero-point terms added and the lowest of our mechanisms for each, r²SCAN+rVV10 was off by 0.33 eV on average (98% of their mean size), and too low in each. On the same structures the error was 0.26 eV (77%) in HSE06-D3(BJ), 0.21 eV (62%) in rev-vdW-DF2, 0.19 eV (57%) in RPBE. An apparent activation energy of sticking is only a rough measure of the saddle's energy from the gas. RPBE has no dispersion term, so can put a state that dispersion binds, as it does a large adsorbed molecule, far too high. The methods' agreement is therefore also counted without it."], "members": [{"member": "Si, at two neighbouring top atoms (bare Si and bare Si)", "r²SCAN+rVV10": -0.94, "HSE06-D3(BJ)": -1.08, "rev-vdW-DF2": -1.04, "RPBE": -0.52}, {"member": "diamond, at two neighbouring top atoms (bare C and bare C)", "note": "Its own record lists a doubt.", "r²SCAN+rVV10": -0.24, "HSE06-D3(BJ)": -0.26, "rev-vdW-DF2": -0.3, "RPBE": 0.17, "ωB97M-V": -0.17}], "agreement": {"margin": 0.03, "all methods but RPBE": {"on_each_member's_sign": {"agree": 2, "disagree": 0}, "on_each_pair's_order": {"agree": 1, "disagree": 0}}, "all methods": {"on_each_member's_sign": {"agree": 1, "disagree": 1}, "on_each_pair's_order": {"agree": 1, "disagree": 0}}, "HSE06-D3(BJ) against r²SCAN+rVV10": {"on_each_member's_sign": {"agree": 2, "disagree": 0}, "on_each_pair's_order": {"agree": 1, "disagree": 0}, "mean_difference": -0.08, "mean_absolute_difference_as_percent_of_the_mean_size": 13.6, "mean_absolute_difference_in_changes_between_members_as_percent_of_their_mean_size": 17.1}, "rev-vdW-DF2 against r²SCAN+rVV10": {"on_each_member's_sign": {"agree": 2, "disagree": 0}, "on_each_pair's_order": {"agree": 1, "disagree": 0}, "mean_difference": -0.08, "mean_absolute_difference_as_percent_of_the_mean_size": 13.6, "mean_absolute_difference_in_changes_between_members_as_percent_of_their_mean_size": 5.7}, "RPBE against r²SCAN+rVV10": {"on_each_member's_sign": {"agree": 1, "disagree": 1}, "on_each_pair's_order": {"agree": 1, "disagree": 0}, "mean_difference": 0.415, "mean_absolute_difference_as_percent_of_the_mean_size": 70.3, "mean_absolute_difference_in_changes_between_members_as_percent_of_their_mean_size": 1.4}}}, {"quantity": "the adsorption energy, in eV", "methods_and_checks": ["Plane-wave PAW DFT on slabs in the DFT code, with no zero-point terms. A learned potential proposed the structures, r²SCAN+rVV10 converged them, and any other method is a single point on those. This sort of step missed our check against measurements. Against 3 measured activation energies of hydrides' and HCl's sticking on Si(001) and Ge(001), with zero-point terms added and the lowest of our mechanisms for each, r²SCAN+rVV10 was off by 0.33 eV on average (98% of their mean size), and too low in each. On the same structures the error was 0.26 eV (77%) in HSE06-D3(BJ), 0.21 eV (62%) in rev-vdW-DF2, 0.19 eV (57%) in RPBE. An apparent activation energy of sticking is only a rough measure of the saddle's energy from the gas. RPBE has no dispersion term, so can put a state that dispersion binds, as it does a large adsorbed molecule, far too high. The methods' agreement is therefore also counted without it."], "members": [{"member": "Si, at two neighbouring top atoms (bare Si and bare Si)", "r²SCAN+rVV10": -1.03, "HSE06-D3(BJ)": -1.19, "rev-vdW-DF2": -1.14, "RPBE": -0.63}, {"member": "diamond, at two neighbouring top atoms (bare C and bare C)", "note": "Its own record lists a doubt. The program warned of one of its states in rev-vdW-DF2 and RPBE.", "r²SCAN+rVV10": -0.27, "HSE06-D3(BJ)": -0.31, "rev-vdW-DF2": -0.28, "RPBE": 0.11, "ωB97M-V": -0.32}], "agreement": {"margin": 0.03, "all methods but RPBE": {"on_each_member's_sign": {"agree": 2, "disagree": 0}, "on_each_pair's_order": {"agree": 1, "disagree": 0}}, "all methods": {"on_each_member's_sign": {"agree": 1, "disagree": 1}, "on_each_pair's_order": {"agree": 1, "disagree": 0}}, "HSE06-D3(BJ) against r²SCAN+rVV10": {"on_each_member's_sign": {"agree": 2, "disagree": 0}, "on_each_pair's_order": {"agree": 1, "disagree": 0}, "mean_difference": -0.1, "mean_absolute_difference_as_percent_of_the_mean_size": 15.4, "mean_absolute_difference_in_changes_between_members_as_percent_of_their_mean_size": 15.8}, "rev-vdW-DF2 against r²SCAN+rVV10": {"on_each_member's_sign": {"agree": 2, "disagree": 0}, "on_each_pair's_order": {"agree": 1, "disagree": 0}, "mean_difference": -0.06, "mean_absolute_difference_as_percent_of_the_mean_size": 9.2, "mean_absolute_difference_in_changes_between_members_as_percent_of_their_mean_size": 13.2}, "RPBE against r²SCAN+rVV10": {"on_each_member's_sign": {"agree": 1, "disagree": 1}, "on_each_pair's_order": {"agree": 1, "disagree": 0}, "mean_difference": 0.39, "mean_absolute_difference_as_percent_of_the_mean_size": 60.0, "mean_absolute_difference_in_changes_between_members_as_percent_of_their_mean_size": 2.6}}}, {"quantity": "the reaction energy, in eV", "methods_and_checks": ["Plane-wave PAW DFT on slabs in the DFT code, with no zero-point terms. A learned potential proposed the structures, r²SCAN+rVV10 converged them, and any other method is a single point on those. This sort of step missed our check against measurements. Against 3 measured activation energies of hydrides' and HCl's sticking on Si(001) and Ge(001), with zero-point terms added and the lowest of our mechanisms for each, r²SCAN+rVV10 was off by 0.33 eV on average (98% of their mean size), and too low in each. On the same structures the error was 0.26 eV (77%) in HSE06-D3(BJ), 0.21 eV (62%) in rev-vdW-DF2, 0.19 eV (57%) in RPBE. An apparent activation energy of sticking is only a rough measure of the saddle's energy from the gas. RPBE has no dispersion term, so can put a state that dispersion binds, as it does a large adsorbed molecule, far too high. The methods' agreement is therefore also counted without it."], "members": [{"member": "Si, at two neighbouring top atoms (bare Si and bare Si)", "r²SCAN+rVV10": -2.62, "HSE06-D3(BJ)": -2.72, "rev-vdW-DF2": -2.62, "RPBE": -2.15}, {"member": "diamond, at two neighbouring top atoms (bare C and bare C)", "note": "Its own record lists a doubt.", "r²SCAN+rVV10": -3.27, "HSE06-D3(BJ)": -3.6, "rev-vdW-DF2": -3.46, "RPBE": -2.53, "ωB97M-V": -3.83}], "agreement": {"margin": 0.03, "all methods but RPBE": {"on_each_member's_sign": {"agree": 2, "disagree": 0}, "on_each_pair's_order": {"agree": 1, "disagree": 0}}, "all methods": {"on_each_member's_sign": {"agree": 2, "disagree": 0}, "on_each_pair's_order": {"agree": 1, "disagree": 0}}, "HSE06-D3(BJ) against r²SCAN+rVV10": {"on_each_member's_sign": {"agree": 2, "disagree": 0}, "on_each_pair's_order": {"agree": 1, "disagree": 0}, "mean_difference": -0.215, "mean_absolute_difference_as_percent_of_the_mean_size": 7.3, "mean_absolute_difference_in_changes_between_members_as_percent_of_their_mean_size": 35.4}, "rev-vdW-DF2 against r²SCAN+rVV10": {"on_each_member's_sign": {"agree": 2, "disagree": 0}, "on_each_pair's_order": {"agree": 1, "disagree": 0}, "mean_difference": -0.095, "mean_absolute_difference_as_percent_of_the_mean_size": 3.2, "mean_absolute_difference_in_changes_between_members_as_percent_of_their_mean_size": 29.2}, "RPBE against r²SCAN+rVV10": {"on_each_member's_sign": {"agree": 2, "disagree": 0}, "on_each_pair's_order": {"agree": 1, "disagree": 0}, "mean_difference": 0.605, "mean_absolute_difference_as_percent_of_the_mean_size": 20.5, "mean_absolute_difference_in_changes_between_members_as_percent_of_their_mean_size": 41.5}}}]}